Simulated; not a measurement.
{"property": "core-level binding energies and their shifts (XPS)", "surface": "AlN(0001), with three F for every four top Al atoms", "species": "SiH4 (silane), adsorbed whole. 1 of its H is bonded to 1 Al of the surface. Within the slab 4 Al–F bonds opened and 1 Al–F bond formed.", "structure_from": "r²SCAN+rVV10 in our DFT code relaxed it, after a search with a learned potential. It's the lowest structure found in which the adsorbate stays whole, and its reactions, which may lead lower, weren't searched for. In that functional it lies at -0.84 eV from the clean slab and the free adsorbate.", "series": ["Core levels after adsorption of the hydrides of Si, P, S and Cl on AlN(0001), with three F for every four top Al atoms, changing the element", "Core levels after adsorption of the chlorosilanes on AlN(0001), with three F for every four top Al atoms, changing the number of Cl", "Core levels after adsorption of SiH4 on F-ended (0001) faces of semiconductors, changing the compound", "Core levels after adsorption of SiH4 on AlN(0001), changing how the surface is ended"], "slab": "The slab was cut from the bulk crystal, with 4 bilayers, and H on three in four of the back's N atoms, which fills its bands. The lowest 2 bilayers and those H are held. The top's arrangement is the lowest in DFT of several that annealing with the learned potential PET-MAD-S proposed. Here its cell has 48 N, 48 Al, 13 H, 9 F and Si in all, on 1.00 nm², which makes 1.00 of the added species per nm². The slab is undoped, so the field of the crystal's spontaneous polarisation isn't screened by carriers. Its lowest empty level lies at its back, which narrows its gap and can take an adsorbate's electron. In the pattern that was calculated for this cell, two F in three lean into uneven bridges.", "definition": "A binding energy is the energy that takes one electron out of that atom's core shell, with the other electrons relaxed and the nuclei held, as in the main line of an X-ray photoelectron spectrum (XPS). It counts from the clean face's vacuum level, with the substrate's own lines held where they are on the clean face, as spectra are aligned in practice. A measured spectrum counts from the sample's Fermi level, and so lies several eV lower, so it's the distances between the lines here, the substrate's included, that compare with one. A shift is this line less the other, so that a positive one is a higher binding energy. Its initial-state part is the change in the depth of the shell's Kohn–Sham level without a hole, and its final-state part is the rest, which is negative where the hole is better screened. Satellites, multiplets and vibrations are left out.", "method": "Plane-wave PAW DFT in VASP 6.6.1, in r²SCAN, HSE06 and PBEsol, all on that one structure, with a cutoff of 450 eV, real-space projectors, Gaussian smearing of 0.05 eV, the Γ point, and the Coulomb kernel cut off across the vacuum. The PAW files are N_GW, Al_GW, H, F and Si_GW. Each energy is the difference of two self-consistent total energies, with and without the hole (ΔSCF). The hole is spherical and has no spin, and the rest of the core is frozen. The runs have no spin. The electron leaves the slab. Our own classical correction turns the thin slab, with a hole in every cell, into a thick solid with one hole. It treats the hole as a charge in a layered dielectric (after Komsa and Pasquarello, Phys. Rev. Lett. 110, 095505, 2013), whose permittivity is the slab's own answer to a field in r²SCAN. With a hole the bands' fillings are held, with few or no empty bands, so VASP's warnings of too few bands and of their order are expected. The energy is minimised until a step gains under 3 meV, or for at most 16 steps (twice, if those still gain over 30), in PBEsol from the ground state's orbitals, and then in each other functional from the last one's. That aims at the state which grows out of the ground state, though where the hole pulls an empty level down, electrons can drift into it. Charges are Bader's, from critic2, and count the hole's own. They're only a rough guide to a shift, since a hole makes its atom's basin swell, and the border between two atoms of one element moves easily. So a species' gain of Bader electrons overstates what the hole draws from the slab, most of all where its atom is bonded to the surface. A bond here is a distance within about 0.4 Å of the sum of two covalent radii.", "scale": "The calculation gives only differences, so each functional is made to match one measured line of each element, which no shift depends on: Si 2p3/2 at 107.1 eV in SiH4 gas (our estimate from the 107.3 eV that Ozaki et al., 2016 give for Si 2p, which we take for the doublet's centre); Al 2p3/2 at 72.7 eV from the Fermi level in aluminium (as given by Preobrajenski et al., 2021), with HSE06 made to match r²SCAN on AlCl3 gas instead; F 1s at 694.31 eV in HF gas (as given by Beach, 1985); N 1s at 405.52 eV in NH3 gas (as given by Jana and Herbert, 2023). ", "known_errors": "Our lab check was on OH, water and small molecules on oxides, half of them on TiO₂. r²SCAN missed 14 measured shifts between two lines of one element in one sample by 0.30 eV on average, or 11% of their mean size (HSE06 by 0.31 eV and PBEsol by 0.29 eV), and by 1.1 at most, and had the right sign in 14 of the 14 of 0.2 eV or more. It missed 4 distances between lines of unlike elements by 0.34 eV on average, or 0.16% (HSE06 by 0.26 eV and PBEsol by 0.53 eV), and by 0.5 at most. That met our own marks. It had no case like this one, with such a species on this sort of substrate, so these values' errors may be larger. The scale of Al is set in a metallic crystal, and carries over to other materials less well. On such scales r²SCAN's binding energies of gases were off from measurements by -0.1 to +0.1 eV for Sn, -1.2 to -0.3 eV for Ti, -1.1 to -0.3 eV for Cr, +0.3 to +0.4 eV for Fe and +0.2 to +0.9 eV for Co (at most 0.3%), and no other element was tested. A distance between such a line and another element's has that error too, and shifts between like compounds should be surer. On the molecules by which we chose the PAW files, r²SCAN's shifts differed on average from those of all-electron PySCF, whose whole core relaxes, by 0.18 eV for Si (7%; 6 molecules; 0.11 eV in the final-state part alone), 0.15 eV for Al (6%; 6 molecules; 0.09 eV in the final-state part alone), 0.03 eV for F (3%; 8 molecules; 0.01 eV in the final-state part alone) and 0.04 eV for N (1%; 8 molecules; 0.02 eV in the final-state part alone). In tests on a few insulators and semiconductors, a line moved by 0.03 eV on average and 0.16 at most with the holes twice as far apart, at the same coverage (21 holes, in PBEsol); by 0.03 eV on average and 0.10 at most with a thicker slab (9 holes, in PBEsol); by 0.01 eV on average and 0.08 at most with a finer k-mesh (15 holes, in PBEsol); by 0.03 eV on average and 0.13 at most with a cutoff of 600 eV and exact projectors (9 holes, in r²SCAN). Between our thin slabs of one compound, the distance of the substrate's own lines from each other varies by up to about 0.4 eV (0.7 in SrTiO₃). No shift of a surface species from a free molecule was checked against measurements, and such a one also has the error of the face's vacuum level. The lines are for this coverage, and include the field of the species in the other cells. In three PBEsol tests outside metals, a quarter of the coverage moved a line by 0.14 to 0.37 eV, or 14 to 27% of the species' change to the vacuum level. A line also depends on its structure: bonds 0.02 Å shorter moved one molecule's Hf 4f by 0.22 eV.", "substrate": {"about": "Its own lines are of a hole on one atom near the clean slab's middle, which is only 5 Å under its outermost atoms, moved by their initial-state shifts to the mean of that element's atoms there.", "doubt": "This polar slab has a field of its own, which tilted the inner levels by about 0.38 eV a bilayer in a PBEsol test of one ending. That lowers the top's lines against the substrate's own by roughly 0.55 eV, which isn't taken out, and can be most of a shift.", "binding_energy_eV": {"Al 2p3/2": {"r²SCAN": 80.04, "HSE06": 80.06, "PBEsol": 79.88}, "N 1s": {"r²SCAN": 403.33, "HSE06": 403.48, "PBEsol": 403.47}}, "standard_deviation_of_those_atoms'_levels_in_r²SCAN_eV": {"Al": 0.25, "N": 0.09}, "electronic_permittivity_in_the_slab's_middle_in_r²SCAN": 4.3, "change_of_the_vacuum_level_from_the_clean_face's_in_r²SCAN_eV": 0.31}, "lines": [{"line": "Si 2p3/2", "atom": "Si1", "which_is": "Si in SiH4, bonded to 4 H", "atoms_like_it_with_itself": 1, "bond_lengths_ang": {"H": [1.47, 1.47, 1.48, 1.54]}, "height_over_the_clean_face's_outermost_heavy_atom_ang": 1.3, "binding_energy_eV": {"r²SCAN": 107.08, "HSE06": 107.14, "PBEsol": 107.0}, "shifts": [{"from": "free SiH4's Si bonded to 4 H", "eV": {"r²SCAN": -0.02, "HSE06": 0.04, "PBEsol": -0.1}, "initial-state_part_in_r²SCAN_eV": 1.43, "final-state_part_in_r²SCAN_eV": -1.45}], "in_r²SCAN": {"bader_charge_without_and_with_the_hole_e": [2.6, 1.77], "species'_gain_of_bader_electrons_with_the_hole": 0.16, "correction_for_the_hole's_images_already_included_eV": 3.53}}, {"line": "Al 2p3/2", "atom": "Al2", "which_is": "surface Al bonded to H and 3 N", "atoms_like_it_with_itself": 1, "bond_lengths_ang": {"H": [1.75], "N": [1.85, 1.86, 1.88]}, "height_over_the_clean_face's_outermost_heavy_atom_ang": -1.9, "binding_energy_eV": {"r²SCAN": 80.31, "HSE06": 80.34, "PBEsol": 80.12}, "shifts": [{"from": "the substrate's own line", "eV": {"r²SCAN": 0.27, "HSE06": 0.28, "PBEsol": 0.24}, "initial-state_part_in_r²SCAN_eV": 0.2, "final-state_part_in_r²SCAN_eV": 0.07}], "in_r²SCAN": {"bader_charge_without_and_with_the_hole_e": [2.38, 2.59], "correction_for_the_hole's_images_already_included_eV": 3.07}}, {"line": "F 1s", "atom": "F3", "which_is": "surface F bonded to Al", "atoms_like_it_with_itself": 3, "bond_lengths_ang": {"Al": [1.66]}, "height_over_the_clean_face's_outermost_heavy_atom_ang": -0.1, "binding_energy_eV": {"r²SCAN": 690.31, "HSE06": 690.24, "PBEsol": 690.29}, "in_r²SCAN": {"bader_charge_without_and_with_the_hole_e": [-0.85, -0.01], "range_of_the_like_atoms'_initial-state_shifts_from_this_one_eV": [-0.15, 0.19], "correction_for_the_hole's_images_already_included_eV": 3.23}}, {"line": "F 1s", "atom": "F4", "which_is": "surface F bonded to Al", "atoms_like_it_with_itself": 1, "bond_lengths_ang": {"Al": [1.68]}, "height_over_the_clean_face's_outermost_heavy_atom_ang": -0.1, "binding_energy_eV": {"r²SCAN": 690.74, "HSE06": 690.67, "PBEsol": 690.69}, "in_r²SCAN": {"bader_charge_without_and_with_the_hole_e": [-0.86, -0.02], "correction_for_the_hole's_images_already_included_eV": 3.23}}, {"line": "Al 2p3/2", "atom": "Al5", "which_is": "surface Al bonded to F and 3 N", "atoms_like_it_with_itself": 1, "bond_lengths_ang": {"F": [1.66], "N": [1.9, 1.92, 1.92]}, "height_over_the_clean_face's_outermost_heavy_atom_ang": -1.7, "binding_energy_eV": {"r²SCAN": 79.73, "HSE06": 79.75, "PBEsol": 79.56}, "shifts": [{"from": "the substrate's own line", "eV": {"r²SCAN": -0.31, "HSE06": -0.31, "PBEsol": -0.32}, "initial-state_part_in_r²SCAN_eV": -0.73, "final-state_part_in_r²SCAN_eV": 0.42}], "in_r²SCAN": {"bader_charge_without_and_with_the_hole_e": [2.43, 2.77], "correction_for_the_hole's_images_already_included_eV": 3.04}}, {"line": "Al 2p3/2", "atom": "Al6", "which_is": "surface Al bonded to 3 N and F", "atoms_like_it_with_itself": 2, "bond_lengths_ang": {"N": [1.86, 1.88, 1.92], "F": [1.91]}, "height_over_the_clean_face's_outermost_heavy_atom_ang": -1.8, "binding_energy_eV": {"r²SCAN": 80.9, "HSE06": 80.94, "PBEsol": 80.68}, "shifts": [{"from": "the substrate's own line", "eV": {"r²SCAN": 0.86, "HSE06": 0.89, "PBEsol": 0.81}, "initial-state_part_in_r²SCAN_eV": 0.56, "final-state_part_in_r²SCAN_eV": 0.3}], "in_r²SCAN": {"bader_charge_without_and_with_the_hole_e": [2.42, 2.68], "range_of_the_like_atoms'_initial-state_shifts_from_this_one_eV": [0.0, 0.22], "correction_for_the_hole's_images_already_included_eV": 2.99}}], "agreement_of_the_functionals": {"shifts_whose_sign_they_agree_on": 3, "shifts_whose_sign_they_disagree_on": 0, "other_shifts_within_0.1_eV_of_zero_in_one_or_more": 1, "their_mean_span": "0.07 eV, or 19% of the shifts' mean size"}, "clean_face's_top_atoms'_binding_energies_in_r²SCAN_eV": ["F bonded to Al, 0.0 Å deep: 690.78", "Al bonded to 3 N and 2 F, 1.7 Å deep: 81.33", "F bonded to 2 Al, 0.5 Å deep: 692.13", "Al bonded to F and 3 N, 1.7 Å deep: 80.08", "Al bonded to F and 3 N, 1.8 Å deep: 80.69"], "structure": {"about": "In Å, with z along the outward normal. The atoms with lines are numbered, and the rest of the species and the slab's nearest atoms follow.", "cell_ang": [[10.752, 0.0, 0.0], [-5.376, 9.311, 0.0], [0.0, 0.0, 23.0]], "atoms": ["Si1 0.00 0.00 0.00", "Al2 0.31 0.22 -3.17", "F3 3.10 -0.98 -1.38", "F4 -2.24 1.39 -1.45", "Al5 3.02 1.77 -3.00", "Al6 -2.21 4.99 -3.11", "H -1.22 -0.80 -0.19", "H 0.49 0.33 -1.43", "H 1.13 -0.75 0.57", "H -0.24 1.34 0.56", "Al 3.01 -1.29 -3.01", "F 2.85 1.82 -1.35", "Al -2.31 1.80 -3.07", "N -0.54 1.77 -3.71", "N -0.50 4.82 -3.84", "N 2.10 0.23 -3.68", "N -3.26 6.46 -3.64", "N -0.68 -1.32 -3.58", "N 2.16 3.33 -3.66", "F -1.17 5.99 -1.85", "N 4.86 1.72 -3.57", "N -3.17 3.41 -3.58", "N -3.23 0.32 -3.79", "F 0.42 -2.69 -1.35", "Al 0.20 6.39 -3.10", "N -0.59 7.98 -3.70", "F 0.08 3.44 -1.47", "Al -0.60 -1.33 -5.52", "F 1.36 8.35 -1.84", "N 0.32 0.21 -6.16", "Al -0.55 1.78 -5.58", "Al 2.13 0.23 -5.56", "Al -3.26 6.45 -5.53", "Al -0.55 4.86 -5.65"]}, "run_times": ["the ground state of a slab in VASP, in PBEsol and then r²SCAN and then HSE06, with its answer to a field (119 atoms): 807 s on 16 vCPUs (AMD EPYC).", "a core hole of a slab in VASP, in PBEsol and then r²SCAN and then HSE06, 6 runs (119 atoms): 370 to 625 s each on 16 vCPUs (AMD EPYC, Intel Xeon)."]}